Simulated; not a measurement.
{"formula": "Hf4AlGe7", "space_group": "I-4m2", "property": "relaxed structure and formation energy", "method": {"name": "r²SCAN", "program": "dft", "known_error": "On alloys and other crystals with few anions or none in our tests, it missed measured formation enthalpies by 0.05 eV per atom and volumes by 1.5% on average. Its competing phases and elements may have used any of our builds. Put on one zero, their energies agreed within 0.13 meV per atom in nine of ten, but about one magnetic run in fifty ended in another state."}, "notes": ["A learned potential took the relaxation's first steps, and DFT finished it. No distortion of lower symmetry was looked for, except any that an order of spins or orbitals brings, so the crystal may be unstable against one.", "The values with spin–orbit coupling rest on a further run, with no atom moved. All the others leave it out.", "The hull is built from a list of measured and predicted phases of these elements, in the same method. Most of those were relaxed by a learned potential and then loosely by DFT, which in a few left the potential's cell as it was.", "In our tests the cohesive energies of 22 transition metals missed by 0.4 eV per atom on average, and a compound carries its elements' errors in proportion.", "The states at the Fermi level are averaged over about 0.1 eV.", "A label such as Hf1 counts that element's sites, in the structure's order.", "The formation energy is relative to hcp Hf, fcc Al and diamond Ge.", "Our list of phases has no other structure of this formula, so none was compared."], "values": {"formation_energy_eV_per_atom": -0.504, "energy_above_hull_meV_per_atom": 0, "cohesive_energy_eV_per_atom": 5.19, "band_gap_eV": 0.0, "states_at_fermi_level_per_eV_per_atom": 0.2, "unenhanced_sommerfeld_coefficient_mJ_per_K2_per_mol_of_atoms": 0.47, "density_g_per_cm3": 9.79, "volume_Å3_per_atom": 17.65, "magnetic_order": "none", "formation_energy_with_spin_orbit_eV_per_atom": -0.503, "band_gap_with_spin_orbit_eV": 0.0, "states_at_fermi_level_with_spin_orbit_per_eV_per_atom": 0.2, "dimensions_of_bonding": 3, "is_polar": false, "nearest_neighbours_Å": {"Ge–Ge": 2.64, "Al–Ge": 2.67, "Hf–Ge": 2.72}, "neighbours": {"Hf1": "10 Ge (4 at 2.76, 4 at 2.86 and 2 at 3.18 Å) and 2 Hf at 3.61 Å", "Hf2": "8 Ge (4 at 2.72, 2 at 2.90 and 2 at 3.02 Å), 2 Al at 2.90 Å and 2 Hf at 3.61 Å", "Al": "4 Ge at 2.67 Å and 4 Hf at 2.90 Å", "Ge1": "4 Al at 2.67 Å and 4 Hf at 2.90 Å", "Ge2 and Ge3": "4 Ge at 2.67 Å and 4 Hf at 2.86 Å", "Ge4": "2 Ge at 2.64 Å and 6 Hf (4 at 2.76 and 2 at 3.02 Å)", "Ge5": "2 Ge at 2.64 Å and 6 Hf (4 at 2.72 and 2 at 3.18 Å)"}, "shortest_distances_of_other_pairs_Å": {"Al–Al": 3.77}, "lowest_mixture_of_other_formulas": [{"formula": "Hf3AlGe5", "space_group": "Amm2", "share_of_atoms": 0.75, "formation_energy_eV_per_atom": -0.508, "structure_is_from": "the Materials Project"}, {"formula": "HfGe2", "space_group": "Cmcm", "share_of_atoms": 0.25, "formation_energy_eV_per_atom": -0.479, "structure_is_from": "the Materials Project"}], "energy_above_that_mixture_meV_per_atom": -3}, "structure": {"cell": {"a": 3.774, "c": 29.748}, "sites": [["Hf", "4e", 0, 0, 0.1777], ["Hf", "4f", 0, 0.5, 0.0742], ["Al", "2a", 0, 0, 0], ["Ge", "2b", 0, 0, 0.5], ["Ge", "2c", 0, 0.5, 0.25], ["Ge", "2d", 0, 0.5, 0.75], ["Ge", "4e", 0, 0, 0.3464], ["Ge", "4f", 0, 0.5, 0.5917]], "relaxed_in": "r²SCAN", "before_relaxation": {"source": "a guess, made by putting other elements into another crystal's structure, and relaxing or resizing it with learned potentials", "space_group": "I-4m2", "cell": {"a": 3.779, "c": 29.564}, "sites": [["Hf", "4e", 0, 0, 0.1777], ["Hf", "4f", 0, 0.5, 0.0751], ["Al", "2a", 0, 0, 0], ["Ge", "2b", 0, 0, 0.5], ["Ge", "2c", 0, 0.5, 0.25], ["Ge", "2d", 0, 0.5, 0.75], ["Ge", "4e", 0, 0, 0.3474], ["Ge", "4f", 0, 0.5, 0.5907]]}}, "notes_on_the_results": {"notes": ["The relaxed crystal is itself among the listed phases, one built by analogy with a form of Ti₄AlGe₇.", "No lower state came from starting with parallel spins."]}, "run_times": {"relaxation_and_ground_state": ["The learned potential PET-MAD, first guess at the structure, which DFT may not use (12 atoms): 9 s on 4 vCPUs (AMD EPYC).", "r²SCAN single point, 5 runs (12 atoms): from 15 s (200 k-points, light settings) to 31 s (200 k-points, spin-polarised, light settings) on 4 vCPUs (AMD EPYC), summing to 2.0 min.", "r²SCAN relaxation (12 atoms, 200 k-points, 4 steps): 14 s on 16 vCPUs (AMD EPYC).", "r²SCAN single point with band energies (12 atoms, 256 k-points, bands at 119 k-points): 18 s on 16 vCPUs (AMD EPYC).", "r²SCAN single point with density of states (12 atoms, 81 k-points, 648-point k-mesh for the density of states): 29 s on 4 vCPUs (AMD EPYC).", "r²SCAN+SOC single point with density of states (12 atoms, 81 k-points, 648-point k-mesh for the density of states): 38 s on 16 vCPUs (AMD EPYC).", "Together these used 29 vCPU-minutes."]}}